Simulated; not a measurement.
{"formula": "Na2TlBiBr6", "space_group": "R3", "property": "refractive index and optical absorption", "method": {"name": "r²SCAN+rVV10 by independent particles, moved to HSE06's gap, without excitons, local fields, phonons or spin–orbit coupling", "program": "dft", "known_error": "In our tests on 54 crystals with direct gaps over 1.2 eV, it missed the refractive index measured below the gap by 3% on average, while Abbe numbers were about a quarter too high, and absorption near the edge was often only half the measured."}, "notes": ["The onsets share the error of HSE06's gap. In our tests on ten halides of Tl or Pb, HSE06 without spin–orbit coupling missed the measured gap by 0.3 eV on average, either way.", "In our tests on five halides of Tl or Pb, HSE06's gap with the coupling was 0.4 to 1.0 eV narrower than the measured one.", "Coordinates of k are in the reciprocal axes of the conventional cell.", "The remaining notes are on the crystal's structure and ground state.", "Without spin–orbit coupling, the gap in r²SCAN+rVV10 of a compound of Pb, Bi or Po can be far wider than the real one, as it is in PbTe and Bi₂Te₃.", "With spin–orbit coupling a gap in r²SCAN+rVV10 is usually too narrow, so it needn't be nearer the real one than the gap without."], "caution": "Some of these results are doubtful; see the notes after them.", "values": {"refractive_index_at_long_wavelengths": 2.03, "electronic_permittivity": 4.13, "refractive_index_at_589_nm": 2.13, "birefringence_at_long_wavelengths": 0.007, "birefringence_at_589_nm": 0.007, "abbe_number": 14, "onset_of_direct_absorption_at_1_per_μm_eV": 3.77, "onset_above_band_gap_eV": 0.08, "onset_of_direct_absorption_at_10_per_μm_eV": 3.96, "direct_absorption_at_589_nm_per_μm": 0, "efficiency_of_an_ideal_solar_cell_0.5_μm_thick_by_direct_absorption_percent": 0.3}, "structure": {"cell": {"a": 7.489, "c": 20.328}, "sites": [["Na", "3a", 0, 0, 0], ["Na", "3a", 0, 0, 0.4824], ["Tl", "3a", 0, 0, 0.1952], ["Bi", "3a", 0, 0, 0.6749], ["Br", "9b", -0.0043, 0.3393, 0.4148], ["Br", "9b", 0.0152, 0.6076, 0.2518]], "relaxed_in": "r²SCAN+rVV10", "starting_structure": "a calculated one from the Alexandria database"}, "ground_state": {"method": "r²SCAN+rVV10", "program": "dft", "energy_above_hull_meV_per_atom": 33, "magnetic_order": "none"}, "notes_on_the_results": {"notes": ["Every transition is moved up by 0.42 eV, which makes the least direct gap 3.77 eV, as in HSE06. The band gap in HSE06 is 3.68 eV, and without phonons nothing is absorbed between the two.", "The transition across r²SCAN+rVV10's least direct gap, at a point near k = (0.07, −0.02, 0.08), is allowed: its Kane energy 2|p|²/m is 2.24 eV, as a mean over polarisations (3.0 across c and 0.70 along c). That is summed over the 2 transitions within about 0.03 eV of the lowest. Another strong transition lies only 0.14 eV higher, and isn't counted.", "The polarisations' onsets lie close together: their spread, from where one reaches 1 per μm to where all do, is 0.01 eV.", "Up to 11 eV, the mean ε₂, smoothed by 0.1 eV, has peaks of 6.3 at 4.8 eV, 7.7 at 5.4 eV and 4.4 at 10.0 eV.", "Spin–orbit coupling, which is left out, narrows the least direct gap by 1.22 eV, and may move the onsets by as much. The Abbe number would be lower, with the edge so near to blue light. A solar cell's efficiency could be far from this one."]}, "run_times": {"this_property": ["HSE06 single point with band energies (10 atoms, 16 k-points, bands at 4 k-points): 23 s on 16 vCPUs (AMD EPYC).", "r²SCAN+rVV10 single point with independent-particle optics (10 atoms, 4×4×4 k-mesh, 101 bands, k·p interpolation between the k-points): 48 s on 4 vCPUs (AMD EPYC).", "r²SCAN+rVV10 single point with independent-particle optics (10 atoms, 4×4×4 k-mesh, 1 k-point for the optics, 24 empty bands): 52 s on 4 vCPUs (AMD EPYC).", "Together these used 13 vCPU-minutes."]}}